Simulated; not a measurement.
{"formula": "CsRbCdGe", "space_group": "Amm2", "property": "relaxed structure and formation energy", "method": {"name": "r²SCAN", "program": "dft", "known_error": "On alloys and other crystals with few anions or none in our tests, it missed measured formation enthalpies by 0.05 eV per atom and volumes by 1.5% on average. Its competing phases and elements may have used any of our builds. Put on one zero, their energies agreed within 0.13 meV per atom in nine of ten, but about one magnetic run in fifty ended in another state."}, "notes": ["A learned potential took the relaxation's first steps, and DFT finished it. No distortion of lower symmetry was looked for, except any that an order of spins or orbitals brings, so the crystal may be unstable against one.", "The hull is built from a list of measured and predicted phases of these elements, in the same method. Most of those were relaxed by a learned potential and then loosely by DFT, which in a few left the potential's cell as it was.", "A label such as Ge1 counts that element's sites, in the structure's order.", "The formation energy is relative to bcc Cs, bcc Rb, hcp Cd and diamond Ge.", "Our list of phases has no other structure of this formula, so none was compared."], "caution": "Some of these results are doubtful; see the notes after them.", "structure": {"cell": {"a": 6.636, "b": 11.4, "c": 8.389}, "sites": [["Cs", "4d", 0, 0.1687, 0], ["Rb", "4e", 0.5, 0.1683, 0.2827], ["Cd", "4c", 0.2493, 0, 0.6364], ["Ge", "2a", 0, 0, 0.3972], ["Ge", "2b", 0.5, 0, 0.8754]], "relaxed_in": "r²SCAN", "before_relaxation": {"source": "a calculated one from the Open Quantum Materials Database", "space_group": "Amm2", "cell": {"a": 6.803, "b": 11.452, "c": 8.451}, "sites": [["Cs", "4d", 0, 0.1699, 0], ["Rb", "4e", 0.5, 0.1703, 0.2885], ["Cd", "4c", 0.2498, 0, 0.6394], ["Ge", "2a", 0, 0, 0.4003], ["Ge", "2b", 0.5, 0, 0.8795]]}}, "values": {"formation_energy_eV_per_atom": -0.191, "energy_above_hull_meV_per_atom": 7, "cohesive_energy_eV_per_atom": 1.79, "band_gap_eV": 0.33, "gap_is_direct": true, "least_direct_gap_eV": 0.33, "density_g_per_cm3": 4.22, "volume_Å3_per_atom": 39.67, "magnetic_order": "none", "dimensions_of_bonding": 3, "is_polar": true, "nearest_neighbours_Å": {"Cd–Ge": 2.6, "Rb–Rb": 3.84, "Cs–Cs": 3.85}, "neighbours": {"Cs": "3 Cs (1 at 3.85 and 2 at 4.59 Å), 4 Ge (1 at 3.85, 1 at 3.87 and 2 at 3.97 Å), 4 Cd (2 at 3.97 and 2 at 4.28 Å) and 4 Rb (2 at 4.08 and 2 at 4.22 Å)", "Rb": "3 Rb (1 at 3.84 and 2 at 4.59 Å), 4 Ge (1 at 3.86, 1 at 3.92 and 2 at 3.95 Å), 4 Cd (2 at 3.91 and 2 at 4.31 Å) and 4 Cs (2 at 4.08 and 2 at 4.22 Å)", "Cd": "2 Ge at 2.60 and 2.61 Å (180° apart), 2 Cd at 3.31 and 3.33 Å, 4 Rb (2 at 3.91 and 2 at 4.31 Å) and 4 Cs (2 at 3.97 and 2 at 4.28 Å)", "Ge1": "2 Cd at 2.60 Å (79° apart), 4 Cs (2 at 3.85 and 2 at 3.87 Å) and 4 Rb at 3.95 Å", "Ge2": "2 Cd at 2.61 Å (79° apart), 4 Rb (2 at 3.86 and 2 at 3.92 Å) and 4 Cs at 3.97 Å"}, "lowest_mixture_of_other_formulas": [{"formula": "Cs2CdGe", "space_group": "Cmcm", "share_of_atoms": 0.5, "formation_energy_eV_per_atom": -0.206, "structure_is_by_analogy": true}, {"formula": "Rb2CdGe", "space_group": "Cmcm", "share_of_atoms": 0.5, "formation_energy_eV_per_atom": -0.189, "structure_is_from": "Alexandria"}], "energy_above_that_mixture_meV_per_atom": 7}, "notes_on_the_results": {"notes": ["With a gap as narrow as this crystal's, r²SCAN can put the wrong valley lowest, as it does in Ge.", "The relaxed crystal is itself among the listed phases, one from OQMD.", "No moments survive from a start with parallel spins.", "The band gap is direct, at Γ.", "In r²SCAN, a gap as narrow as this crystal's is often half the real one, or less."]}, "run_times": {"relaxation_and_ground_state": ["The learned potential PET-MAD, first guess at the structure, which DFT may not use (8 atoms): 17 s on 4 vCPUs (Intel Xeon).", "r²SCAN single point, 4 runs (8 atoms): from 12 s (36 k-points, light settings) to 36 s (192 k-points) on 4 vCPUs (Intel Xeon), summing to 95 s.", "r²SCAN relaxation (8 atoms, 72 k-points, 5 steps): 36 s on 4 vCPUs (Intel Xeon).", "r²SCAN relaxation (8 atoms, 144 k-points, 3 steps): 12 s on 16 vCPUs (Intel Xeon).", "r²SCAN single point with band energies (8 atoms, 72 k-points, bands at 84 k-points): 11 s on 16 vCPUs (Intel Xeon).", "r²SCAN single point with band energies (8 atoms, 72 k-points, bands at 4 k-points): 12 s on 4 vCPUs (Intel Xeon).", "Together these used 17 vCPU-minutes."]}}